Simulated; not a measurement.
{"formula": "YPO4", "space_group": "I4_1/amd", "property": "the electronic and static permittivities, Born charges and optical vibrations at Γ", "method": {"name": "the dielectric response, starting from the crystal as relaxed in PBEsol", "program": "our DFT code", "run_in": "PBEsol", "as_run": ["Our DFT code calculated the response to a field and the vibrations at Γ by perturbation theory in PBEsol, for the relaxed crystal."], "by_quantity": ["birefringence: PBEsol, of the electrons alone, at long wavelengths; in size", "refractive index: PBEsol, of the electrons alone, at long wavelengths"], "in_general": "Perturbation theory gives the electronic permittivity and, except in most magnets, the Born charges. Where it can't take the ground state's functional, another stands in. Harmonic vibrations give the ions' part. Against measurements, r²SCAN's electronic permittivity was typically 5% off (HSE06's 2%), at worst 31% high or 66% low, and the top frequency 3%. Across 120 crystals, r²SCAN's static permittivity was typically 4% off below 20, and 21% above. Our DFT code gives the electrons' response and force constants. A repeat uses VASP. Our own scripts take slopes where runs give only forces or Berry phases, impose symmetry and sum rules, find the modes, and apply Gonze and Lee's formulas."}, "notes": ["Our DFT code calculated the response to a field and the vibrations at Γ by perturbation theory in PBEsol, for the relaxed crystal."], "values": {"electronic_permittivity": 3.35, "static_permittivity": 9.1, "refractive_index": 1.831, "birefringence": 0.112, "lowest_optical_vibration_at_Γ_in_cm⁻¹": 111, "highest_vibration_at_Γ_without_the_longitudinal_shift_in_cm⁻¹": 1036, "highest_vibration_at_Γ_with_the_longitudinal_shift_in_cm⁻¹": 1159}, "structure": {"origin_choice": 2, "cell": {"a": 6.891, "c": 6.002}, "sites": [["Y", "4a", 0, 0.75, 0.125], ["P", "4b", 0, 0.25, 0.375], ["O", "16h", 0, 0.0745, 0.2138]], "relaxed_in": "PBEsol", "starting_structure": "a measured one from the Crystallography Open Database"}, "notes_on_the_results": {"notes": ["Electronic permittivity ε∞, with the ions held: 3.21 in the plane of a and b and 3.63 along c, with a mean of 3.35. Well below the gap and above the vibrations, the mean gives a refractive index of 1.831, and the birefringence is 0.112, with the higher index for a field along c.", "Born charges in e, as means over directions: Y +3.94, P +3.73 (principal values +3.37, +3.37 and +4.45), O −1.92 (principal values −2.95, −1.79 and −1.01).", "Static permittivity, with the ions free and the cell held: 8.66 in the plane of a and b and 9.88 along c, with a mean of 9.07. Of the 5.71 that the ions add to the mean, 2.63 comes from the vibration at 218 cm⁻¹ (kinetic energy 46% Y, 43% O and 11% P), 1.70 from that at 298 cm⁻¹ (49% Y and 46% O) and 0.55 from that at 966 cm⁻¹ (59% O and 41% P). The polar vibrations' mean frequency, weighted by what each adds and taken over inverse squares, is 269 cm⁻¹.", "Optical vibrations at Γ, without the longitudinal shift, run from 111 to 1036 cm⁻¹, and number 33. The lowest one's kinetic energy is 100% O, and the highest one's 55% O and 45% P. With the field that a long polar wave brings, the highest frequency in any direction is 1159 cm⁻¹."]}, "run_times": {"this_calculation": ["Our DFT code, PBEsol DFPT Γ-point phonons, permittivity and Born charges with their ground state (12 atoms, 4×4×4 k-mesh, 4×4×4 k-mesh for the density and further k-points of its own for the field's response): 14 s on 4 vCPUs (AMD EPYC)."]}}